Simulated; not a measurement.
{"formula": "Rb2BaMgBr6", "space_group": "P2_1/c", "property": "Bader charges", "method": {"name": "r²SCAN+rVV10, with Bader's analysis of the density", "program": "our DFT code", "known_error": "In our tests on over 100 crystals, our DFT code's and VASP's mean charges of an element differed by 0.01 e in the median, and by about 0.3 e at most, in perchlorates, where our DFT code's match a calculation with all the electrons."}, "notes": ["A Bader charge is not an oxidation state: in a salt it's usually smaller, and in an alloy it also counts how the atoms share the space.", "Our own script averages the atoms' charges, and gives any maximum of the density on a bond between two like atoms of a non-metal or metalloid to those atoms.", "The remaining notes are on the crystal's structure and ground state.", "The gap of a halide in r²SCAN+rVV10 is typically 25 to 35% too narrow, by our tests."], "values": {"mean_charges_e": {"Rb": 0.85, "Ba": 1.55, "Mg": 1.72, "Br": -0.83}, "mean_basin_volumes_Å3": {"Rb": 29.3, "Ba": 27.7, "Mg": 6.0, "Br": 42.9}}, "structure": {"cell": {"a": 7.706, "b": 8.168, "c": 13.531, "beta": 124.03}, "sites": [["Rb", "4e", 0.2798, 0.0764, 0.7535], ["Ba", "2a", 0, 0, 0], ["Mg", "2d", 0.5, 0, 0.5], ["Br", "4e", 0.1758, 0.0225, 0.2731], ["Br", "4e", 0.2607, 0.6752, 0.0478], ["Br", "4e", 0.3821, 0.2181, 0.0513]], "relaxed_in": "r²SCAN+rVV10", "starting_structure": "a calculated one from the Alexandria database"}, "ground_state": {"method": "r²SCAN+rVV10", "program": "our DFT code", "energy_above_hull_meV_per_atom": 50, "magnetic_order": "none"}, "run_times": {"this_property": ["Our DFT code, r²SCAN+rVV10 single point with Bader charges (20 atoms, 60 k-points): 32 s on 16 vCPUs (Intel Xeon)."]}}